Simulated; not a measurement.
{"formula": "Cs2UO2(P2O7)", "space_group": "Pmmn", "property": "point defect", "of": {"defect": "interstitial H"}, "method": {"name": "r²SCAN supercell at one k-point, searched from several starting structures in PBEsol, corrected for its size, and set against HSE06's band edges", "program": "VASP 6.6.1, with our DFT code for the band edges and the permittivity, and pydefect 0.10.1 for the correction"}, "notes": ["Charges from +1 to −1 were calculated, in a supercell of 112 atoms whose images lie 12.4 Å apart. There, at one mean-value k-point, away from Γ, VASP relaxed twelve defect structures with PBEsol, and then, with r²SCAN, the best at each charge that the defect held. A relaxation stops, often at its first step in the second functional, once it is predicted to gain under 4 meV more in the first or 8 meV in the second, and that gain is counted. One that runs out of steps may have up to 50 meV left. The size correction (after Kumagai and Oba) uses a static permittivity of 5.4 to 9.0 by axis.", "Only its likeliest places were calculated, so a lower one may have been missed. Only the nearest neighbours are listed, so longer bonds may be left out. HSE06 often makes so wide a gap too narrow, by a few tenths of an eV or, in the widest, by over 2 eV, so levels may lie further from one edge or both than is given, and one just inside the true gap may be missed. The edges' error also passes into the formation energies of charged states, and of those with a shallow or localised carrier.", "The remaining notes are on the crystal's structure and ground state.", "Where empty 5f levels set the gap, that in r²SCAN can be far narrower than a hybrid functional's, and we haven't tested it against measurement.", "With spin–orbit coupling a gap in r²SCAN is usually too narrow, so it needn't be nearer the real one than the gap without."], "caution": "Some of these results are doubtful; see the notes after them.", "values": {"host_band_gap_eV": 4.35, "stable_charges": [1, 0], "transition_levels": [{"charges": "+1/0", "above_valence_band_eV": 2.95, "below_conduction_band_eV": 1.41}], "formation_energy_with_fermi_level_at_valence_band_top_eV": {"+1": -2.12, "0": 0.83, "-1": 6.04}, "formation_energy_with_fermi_level_in_mid_gap_eV": 0.06, "growth_for_these_energies": {"favours_the_defect": "most", "chemical_potentials_from_elements_at_0_K_eV": {"H": -0.71}, "in_equilibrium_with": ["H₂ gas at 1000 K and 1 bar"]}, "unpaired_electrons": {"+1": 0, "0": 1}, "capture_of_a_carrier": {"charge_before": 0, "captures": "hole", "zero_phonon_line_eV": 2.95, "relaxation_energy_eV": 0.54, "mean_phonon_energy_meV": 106, "huang_rhys_factor": null, "classical_barrier_to_nonradiative_capture_eV": 2.72, "emission_peak_if_radiative_eV": 2.41, "emission_width_at_300_K_eV": 0.57}}, "structure": {"origin_choice": 2, "cell": {"a": 12.691, "b": 12.835, "c": 6.192}, "sites": [["Cs", "4e", 0.25, 0.0737, 0.4832], ["Cs", "4f", 0.5719, 0.25, 0.4926], ["U", "4c", 0, 0, 0], ["P", "4e", 0.25, 0.6328, 0.9938], ["P", "4f", 0.1313, 0.25, 0.9879], ["O", "2a", 0.25, 0.25, 0.0862], ["O", "2b", 0.25, 0.75, 0.0909], ["O", "4e", 0.25, 0.6331, 0.754], ["O", "4f", 0.1325, 0.25, 0.7483], ["O", "8g", 0.0453, 0.0118, 0.7274], ["O", "8g", 0.0811, 0.1535, 0.0942], ["O", "8g", 0.1515, 0.5849, 0.1004]], "relaxed_in": "r²SCAN", "starting_structure": "a calculated one from the Materials Project"}, "ground_state": {"method": "r²SCAN", "program": "our DFT code", "energy_above_hull_meV_per_atom": 0, "magnetic_order": "none"}, "notes_on_the_results": {"notes": ["Aligned by the mean electrostatic potential, HSE06's valence-band top lies 0.84 eV below r²SCAN's, and its conduction-band bottom 0.99 eV above r²SCAN's, whose gap is 2.52 eV with the supercell's settings. These values leave out spin–orbit coupling, which narrows the ground state's gap by 0.21 eV. Unless it is said below, a deep level stays put while those edges move, so its depth changes by that edge's shift.", "At a charge of +1, it has 1 O at 1.04 Å. At a charge of 0, with one unpaired electron and 56% of the atoms' spin on one U, it has 1 O at 1.04 Å.", "At a charge of 0 the defect can capture a hole from the valence-band top, which frees 2.95 eV. The atoms then move, by 2.1 amu^½ Å in mass-weighted distance, and give 0.54 eV to phonons, so the emission peaks at 2.41 eV. Of that relaxation, 0.29 eV is the correction for the cell's size, mostly for the ions' polarisation beyond it. The motion and its forces are only those within the cell. By the forces that set off that motion, the phonons' mean energy is 106 meV, and so the Huang–Rhys factor is 5.0. That makes the band 0.56 eV wide at half its height in the cold, and 0.57 eV at 300 K. The two states' parabolas cross 2.7 eV up, which is the classical barrier to capture without light. Any error in HSE06's gap passes into these energies. Stiff modes rule the phonons' mean energy, and far softer ones the atoms' motion, so that Huang–Rhys factor can't be trusted. The hole is taken from its band's edge, though by this method it first traps itself in this crystal, by 0.95 eV, which would lower the zero-phonon line by as much. In our tests in GaN, this method's emission peaks were 0.15 to 0.9 eV too low.", "Much of the conduction-band bottom lies on U, whose 5f levels r²SCAN misplaces, so the defect's levels are less sure than usual.", "H₂ is taken as no richer than at 1000 K and 1 bar, and all else is at 0 K. Steam and hydrogen's other gaseous compounds are counted only as solids at 0 K, so in a crystal that hydrogen reduces easily the true formation energy is higher. With the Fermi level less than 2.12 eV above the valence-band top its energy is below zero, so it would form until it had pushed the Fermi level back.", "The remaining notes are on the crystal's structure and ground state.", "The ground state's band edges weren't searched for again with spin–orbit coupling, so its gap with that may be too wide."], "on_the_method": {"known_error": "This sort of defect wasn't checked systematically, but donors' levels deeper than 0.1 eV were 0.4 eV from measured ones on average, and anion vacancies' 0.6 eV; formation energies were 0.5 eV off for Schottky and Frenkel pairs, nearly all in halides, and a like calculation of neutral oxygen vacancies was 0.8 eV off."}}, "run_times": {"this_property": ["Our DFT code, r²SCAN single point (56 atoms, 12 k-points): 32 s on 4 vCPUs (AMD EPYC).", "Our DFT code, HSE06 single point with band energies (56 atoms, 6 k-points, bands at 1 k-point): 3.2 min on 32 vCPUs (AMD EPYC).", "Our DFT code, r²SCAN single point with band energies (56 atoms, 45 k-points, bands at 4 k-points): 20 s on 16 vCPUs (AMD EPYC).", "Our DFT code, r²SCAN DFPT Γ-point phonons, permittivity and Born charges with their ground state (56 atoms, 24 k-points, 96-point k-mesh for the field's response in a reduced basis): 73 min on 32 vCPUs (AMD EPYC).", "pydefect, finite-size charge corrections, 14 runs: 2 to 5 s each on 4 vCPUs, summing to 43 s.", "Its runs, timed or not, include those on the perfect crystal, and any on an element, but not those behind its hull of competing phases."]}}